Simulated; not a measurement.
{"formula": "Ca3Pd4Bi8", "space_group": "Pbam", "property": "electric field gradients and quadrupole couplings", "method": {"name": "r²SCAN+rVV10", "program": "our DFT code", "known_error": "In our tests on 74 crystals, 83 quadrupole couplings of various elements lay typically 10% from the measured ones, and within 25% four times in five, though small ones can be far off."}, "notes": ["The gradients are for atoms at rest. Vzz is the tensor's principal value of largest size. A coupling is the size of eQVzz/h, for the isotope's tabulated quadrupole moment Q (Stone, IAEA, INDC(NDS)-0833, 2021, and for Bi arXiv:2503.19488). A site's number counts its element's sites in the structure's order. The gradients are calculated with harder PAW data than usual, which can change the gradients at elements other than Bi by about a tenth.", "Spin–orbit coupling is left out, which can move the gradients at and beside Bi. In our tests it moved some heavy elements' by next to nothing, and Bi's in Bi₂Se₃ by over half."], "caution": "Some of these results are doubtful; see the notes after them.", "values": {"sites": {"Ca1": {"Vzz_1e21_V_per_m2": -2.71, "asymmetry": 0.6, "isotope": "43Ca", "quadrupole_coupling_size_MHz": 2.67, "highest_NQR_line_MHz": 0.551}, "Ca2": {"Vzz_1e21_V_per_m2": -1.35, "asymmetry": 0.94, "isotope": "43Ca", "quadrupole_coupling_size_MHz": 1.33, "highest_NQR_line_MHz": 0.259}, "Pd1": {"Vzz_1e21_V_per_m2": null}, "Pd2": {"Vzz_1e21_V_per_m2": -3.04, "asymmetry": 0.58, "isotope": "105Pd", "quadrupole_coupling_size_MHz": 48.6, "highest_NQR_line_MHz": 13.8}, "Bi1": {"Vzz_1e21_V_per_m2": 15.1, "asymmetry": 0.98, "isotope": "209Bi", "quadrupole_coupling_size_MHz": 154, "highest_NQR_line_MHz": 23.6}, "Bi2": {"Vzz_1e21_V_per_m2": 57.5, "asymmetry": 0.4, "Vzz_axis": "at 47° to its shortest bond (to Pd)", "isotope": "209Bi", "quadrupole_coupling_size_MHz": 587, "highest_NQR_line_MHz": 96.5}, "Bi3": {"Vzz_1e21_V_per_m2": 43.9, "asymmetry": 0.43, "Vzz_axis": "at 51° to its shortest bond (to Pd)", "isotope": "209Bi", "quadrupole_coupling_size_MHz": 448, "highest_NQR_line_MHz": 73.6}, "Bi4": {"Vzz_1e21_V_per_m2": 56.0, "asymmetry": 0.74, "Vzz_axis": "at 47° to its shortest bond (to Pd)", "isotope": "209Bi", "quadrupole_coupling_size_MHz": 572, "highest_NQR_line_MHz": 91.0}}}, "structure": {"cell": {"a": 10.841, "b": 17.048, "c": 4.173}, "sites": [["Ca", "2a", 0, 0, 0], ["Ca", "4g", 0.1415, 0.3005, 0], ["Pd", "4g", 0.072, 0.8243, 0], ["Pd", "4h", 0.0454, 0.4217, 0.5], ["Bi", "4g", 0.1287, 0.5379, 0], ["Bi", "4h", 0.1053, 0.1439, 0.5], ["Bi", "4h", 0.1106, 0.7137, 0.5], ["Bi", "4h", 0.1966, 0.9137, 0.5]], "relaxed_in": "r²SCAN+rVV10", "starting_structure": "a measured one from the Crystallography Open Database"}, "ground_state": {"method": "r²SCAN+rVV10", "program": "our DFT code", "energy_above_hull_meV_per_atom": 0, "magnetic_order": "none"}, "notes_on_the_results": {"notes": ["In 10²¹ V/m², Vzz comes out as −0.53 (asymmetry 0.22) at Pd1. That isn't given as a value, since it changes much with the k-points.", "At Bi1, a coarser mesh of k-points changes the gradient by 5%.", "By Löwdin's projections, Bi2's p orbital along the axis of Vzz holds 0.95 electrons, and the two across it 1.25 each on average; Bi3's p orbital along the axis of Vzz holds 0.94 electrons, and the two across it 1.18 each on average; Bi4's p orbital along the axis of Vzz holds 0.97 electrons, and the two across it 1.26 each on average. These counts move charge from anions to cations, so they compare only between sites with like neighbours, and to about 0.03 electron. In our tests such counts followed large changes of a gradient, but not always those of about 10%.", "The gradient at Pd2 is what is left of large parts that cancel. In our repeats of gradients over 0.3 × 10²¹ V/m² that passed our other checks, our DFT code's and VASP's sizes differed by over a quarter at 3 of 36 sites of Pd and 12 of 55 of Pt.", "At Ca1, Ca2 and Pd2, a coarser mesh of k-points may change the gradient by up to a quarter, or by 0.04 × 10²¹ V/m² where it is small.", "Where the asymmetry is near 1, Vzz's sign and axis say little."]}, "run_times": {"this_property": ["Our DFT code, r²SCAN+rVV10 single point with electric field gradients, 2 runs (30 atoms, 800 eV cutoff): 1.9 min (72 k-points) and 4.1 min (144 k-points) on 16 vCPUs (AMD EPYC).", "Our DFT code, r²SCAN+rVV10 single point (30 atoms, 144 k-points): 1.7 min on 16 vCPUs (AMD EPYC).", "Together these used 2.1 vCPU-hours."]}}